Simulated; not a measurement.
{"formula": "Sr2AuBi2", "space_group": "C2/m", "property": "plasma frequency and Fermi velocity", "method": {"name": "r²SCAN+rVV10", "program": "The DFT code and BoltzTraP2 26.3.1", "known_error": "In our tests on 28 metals, its plasma frequencies missed the measured ones by 13% in the median and were mostly too high, most of all in the magnets Fe and FeSn, at 1.7 and 2.6 times the measured."}, "notes": ["BoltzTraP2 interpolated the bands from 516 irreducible k-points. The sums over the Fermi surface are at 300 K, without spin–orbit coupling. The plasma frequency is Drude's, unscreened. All electrons are taken to have one mean free path λ, which isn't calculated. Correlations that make electrons heavier are left out."], "caution": "Some of these results are doubtful; see the notes after them.", "values": {"plasma_frequency_eV": 1.45, "rms_fermi_velocity_1e5_m_per_s": 4.52, "resistivity_times_mean_free_path_1e-16_ohm_m2": 116, "lowest_plasma_frequency_eV": 0.95, "highest_plasma_frequency_eV": 1.68, "resistivity_times_mean_free_path_along_best_axis_1e-16_ohm_m2": 91.7, "resistivity_times_mean_free_path_along_worst_axis_1e-16_ohm_m2": 207}, "structure": {"cell": {"a": 12.065, "b": 4.743, "c": 12.311, "beta": 116.38}, "sites": [["Sr", "4i", 0.0505, 0, 0.3816], ["Sr", "4i", 0.3314, 0, 0.8301], ["Au", "4i", 0.3858, 0, 0.1745], ["Bi", "4i", 0.103, 0, 0.9503], ["Bi", "4i", 0.3262, 0, 0.3757]], "relaxed_in": "r²SCAN+rVV10", "starting_structure": "a calculated one from the Alexandria database"}, "ground_state": {"method": "r²SCAN+rVV10", "program": "dft", "energy_above_hull_meV_per_atom": 71, "magnetic_order": "none"}, "notes_on_the_results": {"notes": ["The plasma frequency is 1.68 eV along b, 1.60 at 12° from a and 0.95 at 12° from the normal to the ab plane, with a root mean square of 1.45. On their own k-mesh, these sums have 0.12 states per eV and atom at the Fermi level.", "The resistivity times λ is 91.7 × 10⁻¹⁶ Ω m² at 7° from a, 98.7 along b and 207 at 7° from the normal to the ab plane, with a harmonic mean of 116.", "In this method it has few carriers, whose number rests on a slight overlap of the bands, so these figures are only rough.", "The remaining notes are on the crystal's structure and ground state.", "Spin–orbit coupling takes the ground state's density of states at the Fermi level from 0.13 to 0.17 per eV per atom."]}, "run_times": {"this_property": ["r²SCAN+rVV10 single point with band energies, 5 runs (10 atoms, 180 k-points): from 16 s (bands at 69 k-points) to 43 s (bands at 320 k-points) on 16 vCPUs (AMD EPYC), summing to 2.4 min.", "BoltzTraP2, band interpolation and Boltzmann transport, 3 runs (10 atoms, 3 bands): from 2 s (69 irreducible k-points) to 2 s (516 irreducible k-points) on 4 vCPUs (Intel Xeon), summing to 6 s.", "Together these used 39 vCPU-minutes."]}}